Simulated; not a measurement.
{"formula": "Ti5GeSi2", "space_group": "I4/mcm", "property": "phonon-limited electrical resistivity", "method": {"name": "An attempt at harmonic phonons and their coupling to each spin's electrons by linear response in PBEsol, without spin–orbit coupling", "program": "dft", "known_error": "It leaves out magnons and disorder of the spins, and in our tests it gave 0.24 to 0.79 times the measured resistivities of seven magnets that are ordered at 300 K, and Fe's current a polarisation of 21%, against 77% measured in a film (arXiv:2412.20531)."}, "notes": ["It's in PBEsol since we don't run r²SCAN's linear response on magnets."], "caution": "The crystal's structure or ground state is in some doubt; see the notes after the results.", "values": {"resistivity_300K_microohm_cm": null}, "structure": {"cell": {"a": 6.574, "c": 11.528}, "sites": [["Ti", "4c", 0, 0, 0], ["Ti", "16l", 0.1658, 0.6658, 0.1494], ["Ge", "4a", 0, 0, 0.25], ["Si", "8h", 0.3702, 0.8702, 0]], "relaxed_in": "r²SCAN", "starting_structure": "a calculated one from the Alexandria database"}, "ground_state": {"method": "r²SCAN", "program": "dft", "energy_above_hull_meV_per_atom": 31, "magnetic_order": "antiferromagnetic"}, "notes_on_the_results": {"notes": ["No value is given. PBEsol loses its moments, so the response would be of another state than the ground state's. Either state may be the real one.", "The remaining notes are on the crystal's structure and ground state.", "DFT often gives a metal weak moments that the real one lacks, so this one's may not be real."]}, "run_times": {"this_property": ["PBEsol single point (32 atoms, 18 k-points, spin-polarised): 29 s on 4 vCPUs (Intel Xeon Platinum 8488C).", "PBEsol single point, 2 runs (32 atoms, 192 k-points): 18 s and 48 s (spin-polarised) on 16 vCPUs (Intel Xeon).", "PBEsol relaxation (32 atoms, 72 k-points, 7 steps): 18 s on 16 vCPUs (Intel Xeon).", "Together these used 24 vCPU-minutes."]}}